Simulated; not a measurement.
{"material": "amorphous SiO₂/largely crystalline HfO₂ with an oxide layer of 75% Zr and 25% Lu", "family": "dipole layers between amorphous silica and largely crystalline hafnia", "design": {"dopant": "Zr", "codopant": "Lu", "share": 25}, "added_cations_1e14_per_cm2": {"Lu": 1.81, "Zr": 5.44}, "method": "Learned potentials made this structure. NEP89 quenched the two films, and PET-MAD relaxed them, and then, with every mass set to 25 u, melted the middle of the stack at 5000 K, held it at 3200 K for 4.5 ps, cooled it to 1400 K in 9 ps and then to 100 K, and relaxed it. r²SCAN at 500 eV (PAW, Γ point, dipole correction) then relaxed it for up to 12 steps, towards 0.12 eV/Å. Atoms tagged 0 stayed where the potentials put them, and those tagged 2 moved as one body. The undoped stacks' and crystalline oxides' values were calculated beforehand in the DFT code, with the same PAW files. A threshold shift is the vacuum step of a blank, which is the same stack with a layer of HfO₂, less this stack's.", "check_against_measurements": "This method missed its check: for six elements, differences between mean shifts were 0.32 V off, where 0.25 was allowed and predicting no change gives 0.44. That supports a large change's direction, and not its size. The other quantities are unchecked. No measured shift was compared for Lu. No measured shift was compared for Zr.", "limits": "There is no silicon channel, gate metal or fixed charge, and the layer was put at the interface by hand. The potentials have no explicit long-range electrostatics. PET-MAD's energies favour large dipoles more than r²SCAN's do, so it probably exaggerates differences between layers. The slab's free faces can set its gap. The melt's height is fixed by an assumed volume for each oxide, which the added thickness mostly repeats.", "note": "This is one small glass. Its step scatters from glass to glass by 0.6 to 1.2 V, depending on the layer, so only the mean of many is a prediction. A state's shares are as the DFT code divides it among the atoms, and another division would give other shares.", "zero_of_the_shifts": "The blank only adds HfO₂ to HfO₂, which should shift nothing, yet its vacuum step lies 0.26 ± 0.05 V from that of the stack with no layer, for an unknown cause. So the zero of these shifts is unsure by about that much, and those from the blank were mostly more negative than the measured ones. This layer's mean shift is negative from the blank and positive from the stack with no layer, so the calculation doesn't show which way it moves a threshold.", "threshold_shift_of_all_cells_V": {"mean": -0.093, "standard_error": 0.061, "cells": 127, "mean_from_the_stack_with_no_layer": 0.165}, "left_out_of_the_mean_because": "the gap was under 0.2 eV", "r2SCAN": {"vacuum_step_hafnia_less_silica_eV": -3.414, "slab_gap_eV": 0.039, "highest_filled_state_shares": {"O": 0.95, "Si": 0.05, "Hf": 0.0, "Zr": 0.0, "Lu": 0.0}, "lowest_empty_state_shares": {"O": 0.49, "Si": 0.0, "Hf": 0.48, "Zr": 0.03, "Lu": 0.0}, "threshold_shift_V": 1.585, "largest_force_left_eV_per_angstrom": 0.319, "dopants": {"Lu": {"effective_coordination_number": 5.11, "oxygen_bond_angstrom": 2.201, "share_of_its_oxygens_on_Si": 0.64, "share_of_its_oxygens_on_Hf": 0.18}, "Zr": {"effective_coordination_number": 4.96, "oxygen_bond_angstrom": 2.066, "share_of_its_oxygens_on_Si": 0.64, "share_of_its_oxygens_on_Hf": 0.32}}, "Si_O_Si_bridges": 38, "oxygens_on_one_Si": 20, "O_O_bonds": 0}, "structure_from_the_learned_potentials": {"cell_angstrom": [10.5, 10.5, 29.0], "elements": "O O Si O O Si O O O O Si Si O Si O O Si Si Si O Si O O O Si Si O O O O Si Si O O O O Si O O O O O Si O Si Si O Si O O O O Si O O O O O O O O Si O Si Si Si O O Si O O O O O Hf O O O O O O Hf Hf Hf Hf O Hf Hf O O O O O O O Hf O Hf O O O O O O Hf O Hf Hf O O Hf O Hf O O O O O Hf Hf Hf O O Hf O O O Hf O O O Hf Hf O O Hf O O O O Hf Hf O O Zr Zr O Lu O Lu O Zr Zr O O O O O O O Zr O O Zr O O O", "tags": "10011100110111100111001010010100011010000001010000110001011001111111010121122121211112211111222221211221122211222122111111112222111221221211222211111111111111111111111", "positions_angstrom": [[9.995, 4.103, 11.93], [4.109, 6.675, 7.363], [1.584, 4.051, 7.886], [3.499, 7.089, 12.878], [7.433, 4.66, 14.648], [4.72, 1.806, 14.434], [2.352, 7.379, 5.61], [8.678, 5.124, 7.503], [4.426, 1.076, 13.029], [8.759, 3.796, 9.648], [1.629, 8.667, 6.33], [0.143, 2.642, 12.207], [0.343, 2.532, 13.846], [1.708, 9.009, 9.463], [9.508, 6.264, 10.469], [1.655, 8.47, 7.957], [7.398, 9.168, 8.419], [0.945, 6.34, 15.159], [10.261, 7.503, 11.158], [4.254, 3.379, 14.453], [3.836, 0.393, 6.188], [2.869, 3.189, 7.418], [1.039, 7.985, 14.73], [0.127, 3.354, 7.722], [2.126, 9.207, 14.458], [7.943, 5.652, 6.139], [7.91, 9.407, 5.319], [0.246, 8.712, 10.157], [6.96, 10.434, 7.499], [2.212, 9.289, 12.837], [5.672, 6.67, 7.783], [6.789, 10.482, 5.878], [5.194, 10.15, 5.638], [3.508, 2.347, 9.835], [2.802, 8.24, 10.427], [5.534, 3.272, 6.544], [2.44, 7.915, 11.961], [0.074, 8.82, 5.842], [6.182, 8.06, 8.478], [6.534, 6.389, 6.452], [7.602, 4.289, 5.267], [2.514, 9.981, 5.936], [3.943, 3.288, 6.189], [6.81, 0.65, 12.185], [9.007, 8.393, 6.045], [5.319, 0.194, 11.925], [3.984, 0.674, 7.793], [2.973, 6.073, 6.357], [8.116, 2.613, 7.17], [3.692, 1.853, 5.434], [3.46, 4.408, 11.538], [1.766, 4.28, 9.494], [9.042, 3.619, 8.018], [3.614, 4.779, 5.535], [7.008, 1.477, 5.234], [3.607, 8.828, 15.105], [8.846, 6.849, 5.492], [5.481, 5.79, 13.383], [2.152, 0.064, 9.523], [8.65, 8.45, 7.643], [5.913, 5.393, 8.751], [3.606, 0.812, 9.366], [1.113, 6.981, 11.91], [2.592, 3.422, 10.586], [7.133, 5.588, 13.401], [8.935, 4.797, 10.928], [9.826, 1.451, 11.59], [7.667, 5.171, 11.936], [7.038, 2.917, 6.004], [7.838, 9.616, 9.865], [1.665, 5.462, 7.108], [5.217, 9.102, 12.385], [0.367, 5.895, 23.76], [6.28, 1.933, 14.965], [2.936, 2.358, 18.228], [8.007, 7.636, 21.751], [5.287, 0.641, 21.946], [8.975, 1.906, 16.191], [8.052, 2.384, 23.705], [2.202, 4.449, 18.71], [0.362, 2.395, 23.765], [2.938, 9.368, 18.9], [0.408, 7.739, 19.797], [8.435, 5.873, 18.504], [5.718, 4.08, 19.442], [0.36, 9.398, 23.766], [6.76, 4.136, 23.333], [5.821, 7.614, 19.514], [9.996, 5.863, 20.119], [1.483, 9.444, 20.282], [6.768, 0.09, 17.32], [4.545, 3.727, 17.82], [8.008, 4.133, 21.747], [8.052, 9.381, 23.711], [5.287, 4.141, 21.943], [1.509, 7.646, 23.337], [0.037, 0.643, 21.949], [0.386, 0.6, 19.706], [2.757, 7.652, 21.75], [8.908, 10.24, 13.911], [8.723, 9.187, 16.163], [8.007, 0.632, 21.753], [5.287, 7.644, 21.945], [9.669, 2.428, 20.058], [4.93, 9.928, 16.498], [0.035, 7.645, 21.95], [4.172, 2.391, 22.232], [6.758, 7.636, 23.336], [1.412, 10.476, 15.116], [6.932, 2.256, 19.32], [1.507, 0.646, 23.34], [8.057, 5.88, 23.706], [9.423, 2.39, 22.234], [9.402, 0.602, 18.31], [5.611, 2.389, 23.76], [2.803, 9.397, 23.71], [6.164, 9.444, 15.016], [4.513, 2.432, 20.101], [8.589, 2.509, 18.171], [8.359, 9.253, 18.178], [0.595, 4.024, 19.779], [9.567, 9.324, 20.057], [4.296, 0.559, 18.282], [5.76, 0.644, 19.711], [2.758, 4.144, 21.747], [2.808, 5.896, 23.701], [2.805, 2.399, 23.709], [9.425, 5.89, 22.234], [4.462, 9.343, 20.2], [4.499, 5.865, 16.107], [4.518, 5.929, 19.614], [9.421, 9.392, 22.237], [6.756, 0.636, 23.337], [6.876, 9.434, 19.653], [5.614, 5.889, 23.757], [4.175, 5.892, 22.228], [1.716, 2.646, 16.704], [0.037, 4.14, 21.949], [1.636, 2.262, 19.794], [2.114, 7.516, 18.744], [1.512, 4.143, 23.335], [4.17, 9.393, 22.235], [5.61, 9.389, 23.763], [2.758, 0.65, 21.753], [3.262, 5.94, 17.666], [0.502, 1.677, 15.527], [4.027, 1.023, 15.691], [5.842, 4.2, 15.902], [7.2, 4.269, 17.769], [8.624, 10.331, 11.597], [7.003, 5.797, 19.877], [5.243, 7.912, 13.842], [9.17, 8.154, 14.403], [1.767, 0.346, 18.167], [1.625, 6.165, 16.596], [4.497, 8.318, 17.846], [9.824, 6.35, 15.12], [1.652, 2.641, 11.63], [9.75, 4.183, 18.219], [1.742, 5.358, 14.163], [7.711, 0.442, 15.276], [9.657, 7.56, 18.229], [4.689, 0.214, 10.432], [3.512, 5.003, 13.346], [7.372, 7.218, 13.845], [9.4, 8.257, 12.324], [7.15, 7.458, 17.988]]}, "structure_after_r2SCAN": {"cell_angstrom": [10.5, 10.5, 29.0], "elements": "O O Si O O Si O O O O Si Si O Si O O Si Si Si O Si O O O Si Si O O O O Si Si O O O O Si O O O O O Si O Si Si O Si O O O O Si O O O O O O O O Si O Si Si Si O O Si O O O O O Hf O O O O O O Hf Hf Hf Hf O Hf Hf O O O O O O O Hf O Hf O O O O O O Hf O Hf Hf O O Hf O Hf O O O O O Hf Hf Hf O O Hf O O O Hf O O O Hf Hf O O Hf O O O O Hf Hf O O Zr Zr O Lu O Lu O Zr Zr O O O O O O O Zr O O Zr O O O", "tags": "10011100110111100111001010010100011010000001010000110001011001111111010121122121211112211111222221211221122211222122111111112222111221221211222211111111111111111111111", "positions_angstrom": [[10.053, 3.989, 11.812], [4.109, 6.675, 7.363], [1.584, 4.051, 7.886], [3.476, 6.641, 12.658], [7.382, 4.314, 14.67], [4.538, 1.323, 14.234], [2.352, 7.379, 5.61], [8.678, 5.124, 7.503], [4.482, 0.563, 12.818], [8.706, 3.619, 9.621], [1.629, 8.667, 6.33], [0.343, 2.61, 12.096], [0.293, 2.293, 13.698], [1.795, 8.852, 9.471], [9.334, 6.11, 10.382], [1.655, 8.47, 7.957], [7.398, 9.168, 8.419], [0.78, 5.794, 14.841], [10.228, 7.278, 11.01], [4.02, 2.858, 14.168], [3.836, 0.393, 6.188], [2.869, 3.189, 7.418], [0.946, 7.483, 14.6], [0.127, 3.354, 7.722], [2.023, 8.699, 14.252], [7.943, 5.652, 6.139], [7.91, 9.407, 5.319], [0.291, 8.578, 10.156], [6.96, 10.434, 7.499], [2.122, 8.808, 12.641], [5.672, 6.67, 7.783], [6.789, 10.482, 5.878], [5.194, 10.15, 5.638], [3.52, 2.149, 9.876], [2.816, 7.852, 10.264], [5.534, 3.272, 6.544], [2.414, 7.456, 11.758], [0.074, 8.82, 5.842], [6.182, 8.06, 8.478], [6.534, 6.389, 6.452], [7.602, 4.289, 5.267], [2.514, 9.981, 5.936], [3.943, 3.288, 6.189], [7.006, 0.048, 12.479], [9.007, 8.393, 6.045], [5.51, -0.241, 11.805], [3.984, 0.674, 7.793], [2.973, 6.073, 6.357], [8.116, 2.613, 7.17], [3.692, 1.853, 5.434], [3.843, 4.39, 11.197], [1.778, 4.196, 9.504], [9.042, 3.619, 8.018], [3.614, 4.779, 5.535], [7.008, 1.477, 5.234], [3.506, 8.291, 14.838], [8.846, 6.849, 5.492], [5.42, 5.298, 13.399], [2.387, -0.172, 9.71], [8.65, 8.45, 7.643], [5.913, 5.393, 8.751], [3.766, 0.653, 9.381], [1.043, 6.598, 11.678], [2.79, 3.416, 10.475], [7.087, 5.19, 13.378], [8.884, 4.608, 10.876], [10.262, 1.363, 11.305], [7.632, 4.77, 11.928], [7.038, 2.917, 6.004], [7.861, 9.647, 9.874], [1.665, 5.462, 7.108], [5.276, 8.65, 12.032], [0.011, 5.172, 23.375], [6.073, 1.561, 14.788], [2.578, 1.657, 17.858], [7.651, 6.913, 21.366], [4.93, -0.082, 21.561], [8.605, 1.334, 15.856], [7.695, 1.661, 23.321], [1.857, 3.705, 18.383], [0.005, 1.672, 23.38], [2.618, 8.648, 18.536], [0.079, 7.01, 19.394], [8.097, 5.189, 18.111], [5.371, 3.381, 19.108], [0.004, 8.675, 23.382], [6.403, 3.413, 22.948], [5.489, 6.935, 19.121], [9.59, 5.167, 19.727], [1.143, 8.703, 19.909], [6.45, -0.473, 17.166], [4.198, 3.076, 17.482], [7.651, 3.41, 21.363], [7.695, 8.658, 23.327], [4.93, 3.418, 21.558], [1.153, 6.923, 22.952], [-0.32, -0.08, 21.564], [0.073, -0.117, 19.327], [2.401, 6.929, 21.366], [9.258, 10.122, 13.835], [8.366, 8.705, 15.771], [7.651, -0.09, 21.368], [4.93, 6.921, 21.56], [9.321, 1.702, 19.7], [4.706, 9.375, 16.234], [-0.322, 6.922, 21.566], [3.815, 1.668, 21.847], [6.401, 6.913, 22.951], [1.352, 9.984, 14.881], [6.604, 1.594, 19.039], [1.151, -0.077, 22.956], [7.7, 5.157, 23.321], [9.066, 1.667, 21.85], [9.107, -0.092, 17.931], [5.254, 1.666, 23.375], [2.446, 8.674, 23.326], [5.968, 9.034, 14.708], [4.181, 1.721, 19.744], [8.225, 1.807, 17.813], [8.024, 8.601, 17.818], [0.224, 3.305, 19.398], [9.228, 8.603, 19.678], [3.938, -0.126, 17.962], [5.469, -0.05, 19.302], [2.402, 3.421, 21.362], [2.452, 5.173, 23.316], [2.449, 1.676, 23.324], [9.068, 5.167, 21.849], [4.126, 8.634, 19.841], [4.118, 5.232, 15.852], [4.163, 5.242, 19.303], [9.064, 8.67, 21.853], [6.4, -0.087, 22.953], [6.56, 8.709, 19.333], [5.258, 5.166, 23.372], [3.818, 5.17, 21.844], [1.258, 1.884, 16.458], [-0.32, 3.418, 21.564], [1.28, 1.548, 19.441], [1.806, 6.799, 18.372], [1.156, 3.42, 22.95], [3.814, 8.67, 21.851], [5.253, 8.666, 23.379], [2.401, -0.073, 21.369], [2.896, 5.185, 17.376], [0.099, 1.02, 15.103], [3.844, 0.518, 15.459], [5.602, 3.704, 15.609], [6.84, 3.57, 17.475], [9.014, 10.21, 11.458], [6.664, 5.136, 19.488], [5.187, 7.475, 13.525], [9.149, 7.731, 14.191], [1.452, -0.383, 17.84], [1.229, 5.402, 16.311], [4.247, 7.694, 17.506], [9.674, 5.867, 14.62], [1.949, 2.952, 11.84], [9.384, 3.473, 17.855], [1.638, 4.959, 13.803], [7.479, 0.001, 14.687], [9.346, 6.89, 17.804], [5.033, 0.126, 10.302], [3.41, 4.512, 13.079], [7.3, 6.845, 13.649], [9.4, 8.065, 12.185], [6.835, 6.799, 17.597]]}, "run_times": ["melt and quench of 2 cells with the learned potential PET-MAD, 64 runs (167 atoms): 2,313 to 8,141 s each on 4 vCPUs (AMD EPYC, Intel Xeon).", "r²SCAN relaxation, 128 runs (167 atoms): 123 to 738 s each on 16 vCPUs (AMD EPYC, Intel Xeon).", "HSE06 single point, 4 runs (167 atoms): 659 to 696 s each on 16 vCPUs (AMD EPYC)."]}